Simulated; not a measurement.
{"formula": "Nb8V2Mo", "space_group": "C2/m", "property": "electric field gradients and quadrupole couplings", "method": {"name": "r²SCAN", "program": "dft", "known_error": "In our tests on 74 crystals, none a known magnet or with a U, 83 quadrupole couplings lay typically 10% from the measured ones, but small ones can be far off, and in four salts with nearly degenerate d orbitals Fe's Mössbauer splittings were mostly 1.6 to 3 times too large."}, "notes": ["The gradients are for atoms at rest. Vzz is the tensor's principal value of largest size. A coupling is the size of eQVzz/h, for the isotope's tabulated quadrupole moment Q (Stone, IAEA, INDC(NDS)-0833, 2021). A site's number counts its element's sites in the structure's order.", "The gradients are those of the magnetic state, whose order, uneven filling of the orbitals or slight distortion can give a site a gradient or an asymmetry that the structure's symmetry forbids. Where it makes a site's atoms differ, the largest is given. An NQR line leaves out the hyperfine field of that order, which would split it.", "The remaining notes are on the crystal's structure and ground state.", "A non-collinear magnetic order, of which none was calculated, may be lower.", "r²SCAN can give a metal moments that are too large, or that the real one lacks, and can choose the wrong order."], "caution": "Some of these results are doubtful; see the notes after them.", "structure": {"cell": {"a": 15.352, "b": 4.527, "c": 5.415, "beta": 89.65}, "sites": [["Nb", "4i", 0.0931, 0, 0.4443], ["Nb", "4i", 0.1824, 0, 0.903], ["Nb", "4i", 0.36, 0, 0.814], ["Nb", "4i", 0.4543, 0, 0.2664], ["V", "4i", 0.2727, 0, 0.3684], ["Mo", "2a", 0, 0, 0]], "relaxed_in": "r²SCAN", "starting_structure": "a calculated one from the Alexandria database"}, "values": {"sites": {"Nb1": {"Vzz_1e21_V_per_m2": -2.58, "asymmetry": 0.79, "Vzz_axis": "at 86° to its shortest bond (to Nb)", "isotope": "93Nb", "quadrupole_coupling_size_MHz": 19.9, "highest_NQR_line_MHz": 3.15}, "Nb2": {"Vzz_1e21_V_per_m2": -1.63, "asymmetry": 0.93, "Vzz_axis": "at 70° to its shortest bond (to Nb)", "isotope": "93Nb", "quadrupole_coupling_size_MHz": 12.6, "highest_NQR_line_MHz": 1.94}, "Nb3": {"Vzz_1e21_V_per_m2": -1.51, "asymmetry": 0.12, "Vzz_axis": "towards a neighbouring Nb", "isotope": "93Nb", "quadrupole_coupling_size_MHz": 11.7, "highest_NQR_line_MHz": 1.95}, "Nb4": {"Vzz_1e21_V_per_m2": -1.48, "asymmetry": 0.17, "Vzz_axis": "along its bonds to Nb and V", "isotope": "93Nb", "quadrupole_coupling_size_MHz": 11.4, "highest_NQR_line_MHz": 1.9}, "V": {"Vzz_1e21_V_per_m2": -0.57, "asymmetry": 0.94, "isotope": "51V", "quadrupole_coupling_size_MHz": 0.716, "highest_NQR_line_MHz": 0.139}, "Mo": {"Vzz_1e21_V_per_m2": -2.12, "asymmetry": 0.08, "isotope": "95Mo", "quadrupole_coupling_size_MHz": 1.13, "highest_NQR_line_MHz": 0.337}}}, "ground_state": {"method": "r²SCAN", "program": "dft", "energy_above_hull_meV_per_atom": 45, "magnetic_order": "antiferromagnetic"}, "notes_on_the_results": {"notes": ["At Nb4, a coarser mesh of k-points changes the gradient by 6%.", "By Löwdin's projections, Nb1's d orbitals hold 4.40 electrons, and dxy + dx²−y² − (dxz + dyz)/2 − dz² is +0.06, with z along the axis of Vzz; Nb2's d orbitals hold 4.39 electrons, and dxy + dx²−y² − (dxz + dyz)/2 − dz² is +0.01, with z along the axis of Vzz; Nb3's d orbitals hold 4.45 electrons, and dxy + dx²−y² − (dxz + dyz)/2 − dz² is +0.05, with z along the axis of Vzz. These counts move charge from anions to cations, so they compare only between sites with like neighbours, and to about 0.03 electron. A positive imbalance makes Vzz more positive, but uneven p orbitals, which aren't counted, often outweigh it.", "At V and Mo, a coarser mesh of k-points may change the gradient by up to a quarter, or by 0.04 × 10²¹ V/m² where it is small.", "Where the asymmetry is near 1, Vzz's sign and axis say little."]}, "run_times": {"this_property": ["r²SCAN single point with electric field gradients, 2 runs (22 atoms, spin-polarised): 93 s (288 k-points) and 2.4 min (576 k-points) on 16 vCPUs (AMD EPYC).", "r²SCAN single point (22 atoms, 288 k-points, spin-polarised): 94 s on 16 vCPUs (AMD EPYC).", "Together these used 89 vCPU-minutes."]}}